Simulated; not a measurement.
{"material": "amorphous C₈₄H₉Si₇ at 2.895 g/cm³", "family": "covalent amorphous films", "design": {"base": "C", "second": "Si", "second_percent": 7, "third": "H", "third_percent": 9, "fourth": null, "fourth_percent": 0, "packing": 94}, "nominal_atomic_percent": {"C": 84.0, "H": 9.0, "Si": 7.0}, "method": "Learned potentials (NEPs) cooled 6 melts of about 108 atoms (starting temperature 4000 K) at 8.8 to 140 K/ps, at the design's density. Of several coolings of each, the amorphous one of lowest energy was annealed by the learned potential PET-MAD. The amorphous ones were 5 from NEP89. r²SCAN+rVV10 then relaxed each glass's atoms at 0 K. Springs hindered gas molecules from forming while it was hot, and where there is Si they also hinder any O from bonding to C or H. The density is an input. So fast a quench leaves far more dangling bonds than a real film has, and the composition may really crystallise or unmix. VASP then calculated the cells in r²SCAN+rVV10 at one k-point, without spin. A cell counts as relaxed if no force is over 0.15 eV/Å. A learned potential proposes how the ions follow a strain or a field, and directions in which it slides are pinned. That can leave one cell's modulus a fifth too high. The moduli are Voigt's averages, an upper bound. Neighbours are counted within 0.4 Å of the sum of their covalent radii but not across four-membered rings, and their means are over the atoms other than hydrogen. The mean bond length averages each kind of bond's median, and leaves out bonds to hydrogen. The formation energy is from the elements' crystals and molecules, whose runs had their own cutoff and k-meshes, with no correction. The electrons' responses are plain r²SCAN's. The spectrum is of independent electrons on a finer mesh, with the empty bands raised by HSE06's shift. The index is at 633 nm, from ε∞ in a finite field, with that spectrum's dispersion. A defect's absorption can pull a cell's index below √ε∞.", "check_against_measurements": {"summary": "Against measurements on deposited films, at their measured densities, this method's mean error, and its root-mean-square error in a change, were: Young's modulus 15% high and 31% (9 cases, and 4 with no value); index 31% high and 76% (10 cases, and 7 with no value); dielectric constant κ 4% low and 23% (13 cases, and 1 with no value). Over amorphous materials of all sorts, they were 1% high and 2% for 50 bond lengths, and 1% high and 13% for 53 coordination numbers. The index did no better than predicting no change. No formation energy or thermal conductivity was compared.", "properties": {"Young's modulus": {"bar": "missed, with an error in a change of 31%, against a bar of 22% and 143% for predicting no change", "least_change_taken_as_resolved": "37%"}, "dielectric constant κ": {"bar": "missed, with an error in a change of 23%, against a bar of 15% and 40% for predicting no change", "least_change_taken_as_resolved": "27%"}, "mean bond length": {"bar": "missed, with an error in a change of 2.7% among films, against a bar of 2% and 22% for predicting no change", "least_change_taken_as_resolved": "4%"}, "mean coordination number": {"bar": "missed, with an error in a change of 13% (15% among films), against a bar of 10% and 69% for predicting no change", "least_change_taken_as_resolved": "17%"}}, "failed": {"refractive index": "an error in a change of 76%, against a bar of 3.5% and 18% for predicting no change"}}, "caution": "Some of these results are doubtful; see the notes after them.", "density_g_per_cm3": {"mean": 2.895, "standard_error": 0.0, "cells": 4}, "youngs_modulus_gpa": {"mean": 478.763, "standard_error": 3.987, "cells": 4}, "mean_coordination": {"mean": 3.613, "standard_error": 0.044, "cells": 4}, "mean_bond_length_angstrom": {"mean": 1.573, "standard_error": 0.012, "cells": 4}, "formation_energy_ev_per_atom": {"mean": 0.524, "standard_error": 0.014, "cells": 4}, "pressure_gpa": {"mean": 12.469, "standard_error": 3.075, "cells": 4}, "reuss_lower_bound_on_youngs_modulus_gpa": 439.273, "neighbours": {"C": {"C": {"number": 3.162, "median_distance_angstrom": 1.498}, "H": {"number": 0.107, "median_distance_angstrom": 1.088}, "Si": {"number": 0.279, "median_distance_angstrom": 1.884}}, "H": {"C": {"number": 0.975, "median_distance_angstrom": 1.088}, "Si": {"number": 0.05, "median_distance_angstrom": 1.649}}, "Si": {"C": {"number": 3.4, "median_distance_angstrom": 1.884}, "H": {"number": 0.067, "median_distance_angstrom": 1.649}, "Si": {"number": 0.933, "median_distance_angstrom": 2.403}}}, "notes_on_the_results": {"remarks": ["1 of the 6 melts ended with crystallites or stacked layers, and is left out.", "Cell 1 gave no response to a field. Its gap in r²SCAN is under 0.25 eV, which is too narrow for a finite field.", "Cell 2 gave no response to a field. Its gap in r²SCAN is under 0.25 eV, which is too narrow for a finite field.", "Cell 3 gave no response to a field. Its ε∞ was very uneven or far too large, as a level in the gap can make it, and is left out.", "Cell 4 gave no response to a field. Its ε∞ was very uneven or far too large, as a level in the gap can make it, and is left out.", "Cell 5 gave no relaxation. The relaxation stalled.", "HSE06's highest filled and lowest empty levels at Γ, which may be a defect's, lie 0.29, 0.66, 0.66, 0.48 eV apart in the cells. It puts the six levels on each side of the gap 0.58 eV further apart, on average, than r²SCAN does."]}, "run_times": ["melt and quenches on learned NEPs in LAMMPS, and an anneal on PET-MAD-S 1.6, 6 runs (104 to 110 atoms): 3,988 to 6,692 s each on 4 vCPUs (AMD EPYC).", "r²SCAN+rVV10 relaxation in VASP, 5 runs (104 to 110 atoms): 281 to 1,026 s each on 16 vCPUs (AMD EPYC, Intel Xeon).", "r²SCAN response to a field in VASP, with no result, 2 runs: 36 to 61 s each on 16 vCPUs (AMD EPYC, Intel Xeon).", "r²SCAN+rVV10 elastic constants in VASP, 4 runs (107 to 110 atoms): 583 to 906 s each on 16 vCPUs (AMD EPYC, Intel Xeon).", "HSE06 levels in VASP, 4 runs (107 to 110 atoms): 51 to 822 s each on 16 vCPUs (AMD EPYC, Intel Xeon).", "r²SCAN optical spectrum in VASP, 4 runs (107 to 110 atoms): 200 to 365 s each on 16 vCPUs (AMD EPYC, Intel Xeon).", "r²SCAN response to a field in VASP, 2 runs (108 to 110 atoms): 1,180 to 1,270 s each on 16 vCPUs (AMD EPYC).", "r²SCAN+rVV10 force constants in VASP, 2 runs (108 to 110 atoms): 461 to 816 s each on 16 vCPUs (AMD EPYC)."]}